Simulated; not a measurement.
{"formula": "Rb2PbBr4", "space_group": "Pbam", "property": "band gap", "method": {"name": "HSE06, without phonons or spin–orbit coupling, but for the values that name the coupling", "program": "dft", "known_error": "In our tests on ten halides of Tl or Pb, HSE06 without spin–orbit coupling missed the measured gap by 0.3 eV on average, either way."}, "notes": ["The change that spin–orbit coupling makes to the gap is from HSE06 made self-consistent with it.", "If this is a halide perovskite, its gap with the coupling is far too narrow: in our tests by 0.5 eV with germanium, and in static cubic cells by 1.1 to 2.1 with tin and 1.5 with lead.", "Coordinates of k are in the reciprocal axes of the conventional cell."], "structure": {"cell": {"a": 8.509, "b": 13.34, "c": 4.679}, "sites": [["Rb", "4g", 0.0846, 0.3201, 0], ["Pb", "2b", 0, 0, 0.5], ["Br", "4g", 0.2224, 0.0537, 0], ["Br", "4h", 0.1355, 0.7939, 0.5]], "relaxed_in": "r²SCAN+rVV10", "starting_structure": "a calculated one from the Alexandria database"}, "values": {"band_gap_eV": 3.66, "gap_type": "indirect", "valence_top_at": "zone-boundary point k = (0, 0, 0.5)", "conduction_bottom_at": "zone-boundary point k = (0.5, 0.5, 0)", "least_direct_gap_eV": 4.11, "least_direct_gap_at": "Γ", "band_gap_with_spin_orbit_eV": 3.15, "least_direct_gap_with_spin_orbit_eV": 3.49}, "ground_state": {"method": "r²SCAN+rVV10", "program": "dft", "energy_above_hull_meV_per_atom": 11, "band_gap_eV": 3.16, "band_gap_with_spin_orbit_eV": 2.68, "magnetic_order": "none"}, "run_times": {"this_property": ["HSE06 single point with band energies, 2 runs (14 atoms): 15 s (8 k-points, bands at 1 k-point) and 18 s (18 k-points, bands at 6 k-points) on 16 vCPUs (AMD EPYC).", "HSE06+SOC single point with band energies (14 atoms, 8 k-points, bands at 1 k-point): 39 s on 32 vCPUs (Intel Xeon).", "Together these used 30 vCPU-minutes."]}}